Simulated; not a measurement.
{"formula": "CdCON2H4Cl2", "space_group": "P-1", "property": "band gap under pressure", "method": {"name": "r²SCAN+rVV10, from cells of slightly less and more volume with the shape and atoms relaxed, at 0 K", "program": "dft", "known_error": "In our tests of r²SCAN on nine mostly stiff crystals without moments, the gap's dE/d ln V was on average 1.0 eV from the measured one and its dE/dP 7 meV per GPa, though a soft crystal's error per GPa can be many times that."}, "notes": ["Its molecules, chains or layers are only weakly bound to one another, so the modulus, and any slope per GPa, is rough.", "The remaining notes are on the crystal's structure and ground state.", "The gap in r²SCAN+rVV10 is typically 20 to 30% too narrow, by our tests."], "caution": "Some of these results are doubtful; see the notes after them.", "structure": {"cell": {"a": 3.739, "b": 8.072, "c": 9.648, "alpha": 76.63, "beta": 85.81, "gamma": 83.45}, "sites": [["Cd", "2i", 0.2633, 0.3823, 0.1828], ["C", "2i", 0.3221, 0.9713, 0.3135], ["O", "2i", 0.2145, 0.1228, 0.3245], ["N", "2i", 0.2288, 0.8386, 0.4151], ["N", "2i", 0.4802, 0.0613, 0.8011], ["H", "2i", 0.0828, 0.8579, 0.5041], ["H", "2i", 0.3343, 0.7182, 0.4134], ["H", "2i", 0.3727, 0.182, 0.801], ["H", "2i", 0.3698, 0.964, 0.8697], ["Cl", "2i", 0.19, 0.695, 0.9894], ["Cl", "2i", 0.2933, 0.5015, 0.6816]], "relaxed_in": "r²SCAN+rVV10", "starting_structure": "a measured one from the Crystallography Open Database"}, "values": {"gap_slope_with_pressure_meV_per_GPa": null, "gap_slope_with_log_volume_eV": null, "least_direct_gap_slope_with_log_volume_eV": -0.87, "hydrostatic_bulk_modulus_GPa": 16.1}, "ground_state": {"method": "r²SCAN+rVV10", "program": "dft", "energy_above_hull_meV_per_atom": 11, "band_gap_eV": 4.28, "magnetic_order": "none"}, "notes_on_the_results": {"notes": ["With 2% less and more volume (steps of 0.02 in ln V), and the shape and atoms relaxed, the pressure changes by +0.35 and −0.29 GPa, which is a bulk modulus of 16.1 GPa. Each 1% of volume changes a by 0.21%, b by 0.17% and c by 0.80%, and the angles too.", "The r²SCAN+rVV10 gap changes by −18 meV when squeezed and by +5 meV when stretched. Those make no single slope, as the top of the valence bands moves to another k-point when stretched. The squeezed side alone gives a dE/d ln V of 0.88 eV and the stretched side 0.25, and neither counts as a result.", "The least direct gap changes by +17 meV when squeezed and by −18 meV when stretched, so its dE/d ln V is −0.87 eV and its dE/dP is 54.3 meV per GPa.", "A slope of under 1 eV in the volume is within the method's error, so even its sign is unsure."]}, "run_times": {"this_property": ["r²SCAN+rVV10 relaxation in a fixed cell, 11 runs (22 atoms, 144 k-points): from 16 s (1 step) to 61 s (8 steps) on 16 vCPUs (AMD EPYC), summing to 6.8 min.", "r²SCAN+rVV10 single point with band energies, 3 runs (22 atoms, 36 k-points, bands at 57 k-points): 8 to 11 s each on 16 vCPUs (AMD EPYC), summing to 29 s.", "Together these used 1.9 vCPU-hours."]}}